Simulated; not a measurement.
{"material": "amorphous Si₈₀Zn₂₀ oxide", "family": "silicate glasses and oxynitrides", "design": {"base": "Si", "second": "Zn", "second_percent": 20, "third": null, "third_percent": 0, "fourth": null, "fourth_percent": 0, "nitrogen": 0}, "nominal_atomic_percent": {"O": 64.29, "Si": 28.57, "Zn": 7.14}, "method": "The learned potential PET-MAD-S 1.6 cooled 6 melts of about 98 atoms (starting temperature 4200 to 4500 K) at 93 to 99 K/ps, with its pressure corrected to DFT's, to 45% of their starting temperature, and then to 300 K in a few ps. r²SCAN+rVV10 then relaxed each glass's atoms and volume at 0 K. Springs kept the hot anions from pairing. So fast a quench leaves more disorder than a real glass has, and the composition may really crystallise or unmix. VASP then calculated the cells in r²SCAN+rVV10 at one k-point, without spin. A cell counts as relaxed if no force is over 0.15 eV/Å. A learned potential proposes how the ions follow a strain or a field, and directions in which it slides are pinned. That can leave one cell's modulus a fifth too high. The moduli are Voigt's averages, an upper bound. Neighbours are counted within 1.32 times the cation's usual distance to its three nearest anions, and their means are over the cations. The mean bond length averages each kind of bond's median. The formation energy is from the elements' crystals and molecules, whose runs had their own cutoff and k-meshes, with no correction. The electrons' responses are plain r²SCAN's. The spectrum is of independent electrons on a finer mesh, with the empty bands raised by HSE06's shift. Tauc's line is fitted where α is 30,000 to 200,000 per cm, and no gap is given where it ends well below the cells' lowest transitions. The index is at 633 nm, from ε∞ in a finite field, with that spectrum's dispersion.", "check_against_measurements": {"summary": "Against measurements on dense films and bulk glasses of oxides and oxynitrides, this method's mean error, and its root-mean-square error in a change, were: density 1% low and 5% (45 cases); Young's modulus 18% low and 21% (29 cases); index 1% high and 3% (34 cases); dielectric constant κ 3% low and 37% (76 cases); Tauc gap 13% low and 23% (31 cases, and 1 with no value). Over amorphous materials of all sorts, they were 1% high and 2% for 50 bond lengths, and 1% high and 13% for 53 coordination numbers. No formation energy or thermal conductivity was compared.", "properties": {"density": {"bar": "met", "least_change_taken_as_resolved": "12%"}, "Young's modulus": {"bar": "missed, with an error in a change of 21% (23% among films), against a bar of 11% and 64% for predicting no change", "least_change_taken_as_resolved": "26%"}, "refractive index": {"bar": "missed, with an error in a change of 4.1% among films, against a bar of 3.5% and 19% for predicting no change", "least_change_taken_as_resolved": "7%"}, "dielectric constant κ": {"bar": "missed, with an error in a change of 37% (45% among films), against a bar of 15% and 90% for predicting no change", "least_change_taken_as_resolved": "57%"}, "Tauc gap": {"bar": "missed, with an error in a change of 23%, against a bar of 9% and 39% for predicting no change", "least_change_taken_as_resolved": "26%"}, "mean bond length": {"bar": "missed, with an error in a change of 2.7% among films, against a bar of 2% and 22% for predicting no change", "least_change_taken_as_resolved": "4%"}, "mean coordination number": {"bar": "missed, with an error in a change of 13% (15% among films), against a bar of 10% and 69% for predicting no change", "least_change_taken_as_resolved": "17%"}}}, "density_g_per_cm3": {"mean": 2.613, "standard_error": 0.036, "cells": 6}, "youngs_modulus_gpa": {"mean": 58.406, "standard_error": 4.153, "cells": 6}, "refractive_index": {"mean": 1.511, "standard_error": 0.006, "cells": 4}, "static_dielectric_constant": {"mean": 4.961, "standard_error": 0.275, "cells": 4}, "tauc_gap_ev": {"mean": 5.215, "standard_error": 0.2, "cells": 4}, "mean_coordination": {"mean": 3.919, "standard_error": 0.025, "cells": 6}, "mean_bond_length_angstrom": {"mean": 1.681, "standard_error": 0.004, "cells": 6}, "formation_energy_ev_per_atom": {"mean": -2.736, "standard_error": 0.008, "cells": 6}, "reuss_lower_bound_on_youngs_modulus_gpa": 46.508, "neighbours": {"O": {"Si": {"number": 1.779, "median_distance_angstrom": 1.622}, "Zn": {"number": 0.397, "median_distance_angstrom": 1.944}}, "Si": {"O": {"number": 4.0, "median_distance_angstrom": 1.622}}, "Zn": {"O": {"number": 3.595, "median_distance_angstrom": 1.944}}}, "spectrum": {"note": "Near and below the gap it includes the defect states that so fast a quench leaves.", "photon_energy_ev": [4.2, 4.7, 5.2, 5.7, 6.2, 6.7, 7.2, 7.7, 8.2], "epsilon_2": [0.0, 0.001, 0.018, 0.039, 0.092, 0.155, 0.246, 0.353, 0.437]}, "notes_on_the_results": {"remarks": ["HSE06's highest filled and lowest empty levels at Γ, which may be a defect's, lie 5.43, 4.68, 4.97, 4.82 eV apart in the cells. It puts the six levels on each side of the gap 1.31 eV further apart, on average, than r²SCAN does.", "Tauc's line is fitted to the cells' mean r²SCAN spectrum of independent electrons, raised by that much, where α is 30,000 to 200,000 cm⁻¹. α first reaches 10,000 cm⁻¹ at 5.80 eV and 100,000 cm⁻¹ at 8.05 eV.", "The cells' own indices are 1.513, 1.497, 1.505, 1.527, and those cells' mean density is 2.570 g/cm³."]}, "run_times": ["melt and quench on the learned potential PET-MAD-S 1.6 (with VASP's single points, to correct its pressure), 6 runs (98 to 101 atoms): 7,512 to 8,126 s each on 4 vCPUs (AMD EPYC).", "r²SCAN+rVV10 relaxation in VASP, 6 runs (98 to 101 atoms): 575 to 4,090 s each on 16 vCPUs (AMD EPYC, Intel Xeon).", "r²SCAN response to a field in VASP, 4 runs (98 to 101 atoms): 1,590 to 2,271 s each on 16 vCPUs (AMD EPYC).", "r²SCAN response to a field in VASP (again, by damped steps, as the Born charges had missed their sum rule), 4 runs (98 to 101 atoms): 1,680 to 2,824 s each on 16 vCPUs (AMD EPYC, Intel Xeon).", "r²SCAN+rVV10 force constants in VASP, 4 runs (98 to 101 atoms): 867 to 1,365 s each on 16 vCPUs (AMD EPYC, Intel Xeon).", "r²SCAN+rVV10 elastic constants in VASP, 6 runs (98 to 101 atoms): 1,898 to 3,241 s each on 16 vCPUs (AMD EPYC, Intel Xeon).", "HSE06 levels in VASP, 4 runs (98 to 101 atoms): 171 to 245 s each on 16 vCPUs (AMD EPYC, Intel Xeon).", "r²SCAN optical spectrum in VASP, 4 runs (98 to 101 atoms): 456 to 879 s each on 16 vCPUs (AMD EPYC, Intel Xeon)."]}